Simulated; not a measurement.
{"formula": "CrN2", "space_group": "P6_3/mmc", "property": "surface energy and band edges", "of": {"face": "(0 0 0 1)", "termination": "N, with Cr at 1.16 Å beneath it as cut"}, "method": {"name": "r²SCAN on a slab, with HSE06 for the band edges that are marked so", "program": "dft", "known_error": "In our tests on ten faces, ionisation energies were on average 0.4 eV off in HSE06 and 0.8 in r²SCAN, and up to 1.1 and 1.7 too low (MgO), and seven faces' affinities 0.3 and 0.4 eV off on average, and up to 0.9 and 1.2; the surface energy is untested."}, "notes": ["The band edges given are the crystal's own.", "Broken N–N bonds may be left dangling, and a face that rebonds can have a far lower energy and other band edges.", "The surface stress is rough: in our test on one face of a metal, it went from 0.8 to 1.9 N/m with the mesh and the thickness.", "The cut breaks 15.7 N–N (1.34 Å) bonds per nm², for the two new faces together.", "The slab is bare and stoichiometric. A learned potential (PET-OMat) chose its cut and starting positions, from which r²SCAN relaxed it, with its middle held. A reconstruction may have been missed."], "caution": "Some of these results are doubtful; see the notes after them.", "structure": {"cell": {"a": 2.714, "c": 7.32}, "sites": [["Cr", "2c", "1/3", "2/3", 0.25], ["N", "4e", 0, 0, 0.0912]], "relaxed_in": "r²SCAN", "starting_structure": "a calculated one from the Open Quantum Materials Database", "slab": {"atoms": 18, "thickness_A": 22.0, "surface_cell": {"a": 2.71, "b": 2.71, "gamma": 120.0}}}, "values": {"surface_energy_J_per_m2": 3.23, "ionisation_energy_eV": 6.99, "electron_affinity_eV": 6.24, "ionisation_energy_hse06_eV": 7.17, "electron_affinity_hse06_eV": 6.45, "work_function_eV": 6.9, "gap_at_face_eV": 0.0, "tensile_surface_stress_averaged_over_directions_N_per_m": -2.0, "outer_atoms_move_out_from_slab_middle_A": {"N": -0.11}}, "ground_state": {"method": "r²SCAN", "program": "dft", "energy_above_hull_meV_per_atom": 235, "magnetic_order": "none"}, "notes_on_the_results": {"notes": ["The face has states of its own at the Fermi level. Moments or a larger reconstruction could open a gap and lower the energy.", "HSE06 was run on a mesh that is coarse for a slab with no gap, so its band edges are less sure.", "The remaining notes are on the crystal's structure and ground state.", "At its size, the gap in r²SCAN is typically 20 to 40% too narrow, by our tests, and can be under half the real one."]}, "run_times": {"this_property": ["The learned potential PET-OMat, first guess at the structure, which DFT may not use (6 atoms): 9 s on 4 vCPUs (AMD EPYC).", "The learned potential PET-OMat, screening and relaxations of candidate slabs, 3 runs (at most 128 atoms): from 26 s (1 face) to 9.7 min (13 faces) on 16 vCPUs, summing to 11 min.", "r²SCAN relaxation in a fixed cell (36 atoms, 27 k-points, cell with vacuum, 8 steps): 28 s on 4 vCPUs (AMD EPYC 9R45).", "r²SCAN relaxation in a fixed cell (36 atoms, 70 k-points, cell with vacuum, 6 steps): 41 s on 16 vCPUs (AMD EPYC).", "r²SCAN single point (36 atoms, 140 k-points, cell with vacuum): 20 s on 16 vCPUs (AMD EPYC).", "r²SCAN single point, 3 runs (6 atoms): from 5 s (3,600 k-points) to 75 s (4,620 k-points) on 4 vCPUs, summing to 99 s.", "r²SCAN relaxation in a fixed cell, 6 runs (cell with vacuum): from 6 s (12 atoms, 196 k-points, 3 steps) to 72 s (54 atoms, 70 k-points, 6 steps) on 16 vCPUs, summing to 2.7 min.", "r²SCAN relaxation in a fixed cell (12 atoms, 81 k-points, cell with vacuum, 5 steps): 8 s on 4 vCPUs (Intel Xeon).", "r²SCAN single point, 5 runs (cell with vacuum): from 8 s (18 atoms, 400 k-points) to 65 s (54 atoms, 140 k-points) on 16 vCPUs (Intel Xeon), summing to 2.8 min.", "r²SCAN single point, 3 runs (cell with vacuum): from 10 s (12 atoms, 64 k-points) to 35 s (30 atoms, 24 k-points) on 4 vCPUs (Intel Xeon), summing to 62 s.", "HSE06 single point with band energies (6 atoms, 400 k-points, bands at 2 k-points): 15 s on 16 vCPUs (Intel Xeon).", "HSE06 single point (6 atoms, 400 k-points): 8 s on 16 vCPUs (AMD EPYC).", "r²SCAN single point with band energies, 2 runs (6 atoms, bands at 1 k-point): 4 s (400 k-points) and 7 s (484 k-points) on 4 vCPUs (Intel Xeon).", "HSE06 single point, 3 runs (cell with vacuum): from 25 s (12 atoms, 64 k-points) to 4.0 min (36 atoms, 24 k-points) on 16 vCPUs (Intel Xeon), summing to 5.1 min.", "Together these used 6.3 vCPU-hours.", "These runs were for 3 cuts of its faces together."]}}